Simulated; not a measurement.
{"formula": "Sr2CrCl6", "space_group": "P2_1/c", "property": "effective masses", "method": {"name": "r²SCAN+U+rVV10 without spin–orbit coupling or phonons, as the bare bands' conductivity masses, averaged over each edge's carriers at 300 K", "program": "The DFT code and BoltzTraP2 26.3.1"}, "notes": ["A carrier's mass is the harmonic mean over directions.", "The distance to the next band is the least at one k-point, among the states within 0.1 eV of the edge.", "A density-of-states mass is that of one band with both spins which would hold as many carriers.", "The moments are held in their order, which a real crystal may have lost at 300 K. Another order, even of nearly the same energy, can halve or double a heavy mass.", "Values are capped at 50 mₑ. A heavier mass is only rough, and the interpolation's noise can make it far too light.", "These masses can depend strongly on the U, and with the same U two codes differed by a quarter in one of our tests. Real carriers in such a crystal may hop as small polarons, which are left out.", "Coordinates of k are in the reciprocal axes of the conventional cell.", "The remaining notes are on the crystal's structure and ground state.", "In our tests on five chlorides and bromides, the gap in r²SCAN with a U was up to 1.5 eV too narrow.", "r²SCAN+U+rVV10 can choose the wrong magnetic order, or give one to a crystal that really has none."], "caution": "Some of these results are doubtful; see the notes after them.", "values": {"electron_mass_mₑ": 25, "electron_masses_by_direction_mₑ": {"at 12° from c": 15, "along b": 30, "at 12° from the normal to the bc plane": "over 50"}, "electron_density_of_states_mass_mₑ": 9.8, "effective_density_of_conduction_states_at_300_K_per_cm3": 7.7e+20, "conduction_bottom_at": "near k = (0.14, 0, 0.11)", "distance_to_the_next_conduction_band_of_its_spin_eV": 0.0, "distance_to_the_conduction_bottom_of_the_other_spin_eV": 1.67, "hole_mass_mₑ": 25, "hole_masses_by_direction_mₑ": {"along b": 14, "at 10° from [10−1]": 30, "at 25° from [101]": "over 50"}, "hole_density_of_states_mass_mₑ": 8.9, "effective_density_of_valence_states_at_300_K_per_cm3": 6.7e+20, "valence_top_at": "Γ", "distance_to_the_next_valence_band_of_its_spin_eV": 0.0, "distance_to_the_valence_top_of_the_other_spin_eV": 2.42}, "structure": {"cell": {"a": 6.33, "b": 7.773, "c": 10.987, "beta": 123.94}, "sites": [["Sr", "4e", 0.2857, 0.1145, 0.7409], ["Cr", "2a", 0, 0, 0], ["Cl", "4e", 0.1393, 0.0282, 0.25], ["Cl", "4e", 0.2223, 0.6831, 0.0583], ["Cl", "4e", 0.3736, 0.1573, 0.0516]], "relaxed_in": "r²SCAN+U+rVV10 (U = 1 eV on Cr)", "starting_structure": "a calculated one from the Alexandria database"}, "ground_state": {"method": "r²SCAN+U+rVV10", "program": "dft", "energy_above_hull_meV_per_atom": 1, "magnetic_order": "ferromagnetic", "kind_of_order_is_decided_in_this_method": false}, "notes_on_the_results": {"notes": ["The conduction band comes within 0.02 eV of its bottom at Γ too.", "Electrons, whose edge lies at a point near k = (0.14, 0, 0.11): 14.7 mₑ at 12° from c, 29.8 along b and 50 at 12° from the normal to the bc plane, with a harmonic mean of 24.7. Their band comes within 0.02 eV of that edge at Γ, where the gap counts as direct. Their density-of-states mass, that of one band with both spins which would hold as many carriers as all their valleys do, is 9.80 mₑ. At the edge's own wavevector, the next band of its spin lies 0.10 eV higher. Among the states within 0.1 eV of the edge, that vertical distance falls to zero. The other spin's edge lies about 1.67 eV higher.", "Holes, whose edge lies at Γ: 13.8 mₑ along b, 29.9 at 10° from [10−1] and 84 at 25° from [101], with a harmonic mean of 25.5. Their density-of-states mass, that of one band with both spins which would hold as many carriers as all their valleys do, is 8.93 mₑ. At the edge's own wavevector, the next band of its spin lies 0.05 eV lower. Among the states within 0.1 eV of the edge, that vertical distance falls to zero. The other spin's edge lies about 2.42 eV lower.", "The gap of these bands, 1.64 eV, is well under HSE06's, 3.34, but HSE06 can overstate the gaps of such compounds, so either may be the nearer.", "The remaining notes are on the crystal's structure and ground state.", "The magnetic order is undecided, since the lowest states are too close to rank with confidence.", "The gap depends on the order: in r²SCAN+U+rVV10 and on the same k-points, another state, with opposed spins and no net moment, has a gap that is 0.05 eV wider."], "on_the_method": {"known_error": "We have no test on magnets or on bands as narrow as its electrons' and holes', whose masses depend strongly on the functional and the U, and whose real carriers often hop as small polarons."}}, "run_times": {"this_property": ["r²SCAN+U+rVV10 single point with band energies, 6 runs (18 atoms, 80 k-points, spin-polarised): from 15 s (bands at 1 k-point) to 97 s (bands at 320 k-points) on 16 vCPUs (Intel Xeon), summing to 5.2 min.", "BoltzTraP2, band interpolation and Boltzmann transport (18 atoms, 4 bands, 152 irreducible k-points): 3 s on 4 vCPUs (AMD EPYC).", "Together these used 83 vCPU-minutes."]}}